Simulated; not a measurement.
{"formula": "Ca2IrZn7", "space_group": "P-4m2", "property": "relaxed structure and formation energy", "method": {"name": "r²SCAN", "program": "dft", "known_error": "On alloys and other crystals with few anions or none in our tests, it missed measured formation enthalpies by 0.05 eV per atom and volumes by 1.5% on average. Its competing phases and elements may have used any of our builds. Put on one zero, their energies agreed within 0.13 meV per atom in nine of ten, but about one magnetic run in fifty ended in another state."}, "notes": ["A learned potential took the relaxation's first steps, and DFT finished it. No distortion of lower symmetry was looked for, except any that an order of spins or orbitals brings, so the crystal may be unstable against one.", "The values with spin–orbit coupling rest on a further run, with no atom moved. All the others leave it out.", "The hull is built from a list of measured and predicted phases of these elements, in the same method. Most of those were relaxed by a learned potential and then loosely by DFT, which in a few left the potential's cell as it was.", "In our tests the cohesive energies of 22 transition metals missed by 0.4 eV per atom on average, and a compound carries its elements' errors in proportion.", "The states at the Fermi level are averaged over about 0.1 eV.", "A label such as Zn1 counts that element's sites, in the structure's order.", "The formation energy is relative to fcc Ca, fcc Ir and hcp Zn.", "Our list of phases has no other structure of this formula, so none was compared."], "structure": {"cell": {"a": 4.019, "c": 11.141}, "sites": [["Ca", "2g", 0, 0.5, 0.247], ["Ir", "1a", 0, 0, 0], ["Zn", "1b", 0.5, 0.5, 0], ["Zn", "1c", 0.5, 0.5, 0.5], ["Zn", "1d", 0, 0, 0.5], ["Zn", "2g", 0, 0.5, 0.64], ["Zn", "2g", 0, 0.5, 0.8639]], "relaxed_in": "r²SCAN", "before_relaxation": {"source": "a calculated one from the Alexandria database", "space_group": "P-4m2", "cell": {"a": 4.056, "c": 11.338}, "sites": [["Ca", "2g", 0, 0.5, 0.2466], ["Ir", "1a", 0, 0, 0], ["Zn", "1b", 0.5, 0.5, 0], ["Zn", "1c", 0.5, 0.5, 0.5], ["Zn", "1d", 0, 0, 0.5], ["Zn", "2g", 0, 0.5, 0.6408], ["Zn", "2g", 0, 0.5, 0.8631]]}}, "values": {"formation_energy_eV_per_atom": -0.276, "energy_above_hull_meV_per_atom": 65, "cohesive_energy_eV_per_atom": 2.44, "band_gap_eV": 0.0, "states_at_fermi_level_per_eV_per_atom": 0.36, "unenhanced_sommerfeld_coefficient_mJ_per_K2_per_mol_of_atoms": 0.85, "density_g_per_cm3": 6.74, "volume_Å3_per_atom": 17.99, "magnetic_order": "none", "formation_energy_with_spin_orbit_eV_per_atom": -0.272, "band_gap_with_spin_orbit_eV": 0.0, "states_at_fermi_level_with_spin_orbit_per_eV_per_atom": 0.37, "dimensions_of_bonding": 3, "is_polar": false, "nearest_neighbours_Å": {"Zn–Zn": 2.49, "Ir–Zn": 2.52, "Ca–Zn": 3.1}, "neighbours": {"Ca": "14 Zn at 3.10 to 3.46 Å and 2 Ir at 3.41 Å", "Ir": "8 Zn (4 at 2.52 and 4 at 2.84 Å) and 4 Ca at 3.41 Å [distorted cuboctahedron]", "Zn1": "4 Zn at 2.52 Å, 4 Ir at 2.84 Å and 4 Ca at 3.41 Å [distorted cuboctahedron]", "Zn2 and Zn3": "8 Zn at 2.54 to 2.84 Å and 4 Ca at 3.46 Å [distorted cuboctahedron]", "Zn4": "5 Zn (1 at 2.49 and 4 at 2.54 Å) and 4 Ca at 3.11 Å", "Zn5": "3 Zn (1 at 2.49 and 2 at 2.52 Å), 2 Ir at 2.52 Å and 4 Ca at 3.10 Å"}, "lowest_mixture_of_other_formulas": [{"formula": "CaZn5", "space_group": "P6/mmm", "share_of_atoms": 0.6, "formation_energy_eV_per_atom": -0.263, "structure_is_from": "the Materials Project"}, {"formula": "CaIrZn2", "space_group": "Pnma", "share_of_atoms": 0.4, "formation_energy_eV_per_atom": -0.457, "structure_is_by_analogy": true}], "energy_above_that_mixture_meV_per_atom": 65}, "notes_on_the_results": {"notes": ["No lower state came from starting with parallel or opposed spins."]}, "run_times": {"relaxation_and_ground_state": ["The learned potential PET-MAD, first guess at the structure, which DFT may not use (10 atoms): 14 s on 4 vCPUs (AMD EPYC).", "r²SCAN single point, 8 runs (10 atoms): from 10 s (196 k-points, light settings) to 23 s (486 k-points) on 4 vCPUs (AMD EPYC), summing to 2.1 min.", "r²SCAN single point, 3 runs (20 atoms, spin-polarised, light settings): from 12 s (100 k-points) to 22 s (98 k-points) on 16 vCPUs (AMD EPYC), summing to 53 s.", "r²SCAN relaxation (10 atoms, 200 k-points, 5 steps): 25 s on 4 vCPUs (AMD EPYC).", "r²SCAN relaxation (10 atoms, 486 k-points, 4 steps): 9 s on 16 vCPUs (AMD EPYC).", "r²SCAN single point with band energies (10 atoms, 256 k-points, bands at 126 k-points): 15 s on 16 vCPUs (AMD EPYC).", "r²SCAN single point with density of states (10 atoms, 147 k-points, 1,176-point k-mesh for the density of states): 26 s on 4 vCPUs (AMD EPYC).", "r²SCAN+SOC single point with density of states (10 atoms, 147 k-points, 1,176-point k-mesh for the density of states): 52 s on 16 vCPUs (AMD EPYC).", "Together these used 47 vCPU-minutes."]}}